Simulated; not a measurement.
{"series": "Non-metal atoms through graphene with a divacancy whose 4 rim atoms each carry one H", "what_changes": "the atom", "about": "These values are gathered from the members' own records, and the series may have further members that aren't given here. A pair of members is compared in the methods that have both. The methods disagree on it if two put it in opposite orders, each by more than any stated margin, and it's otherwise too close to tell if one is within that margin. Signs are counted likewise. A percentage is null where the mean size is within the margin. Agreement between methods doesn't show that they're right.", "quantities": [{"quantity": "the barrier for one neutral atom to pass through, from where it lands on the upper face (0 where it falls into the opening; a low one can hide a deep trap, as it leaves out the energy to get away), in eV", "methods_and_checks": ["Plane-wave PAW DFT in VASP 6.6.1, on a neutral, free-standing sheet. r²SCAN+rVV10 (in TaS₂ and NbS₂, rev-vdW-DF2) relaxed the minima and paths, which the learned potential PET-MAD-S 1.6 proposed, and the other functionals are single points at its structures. Energies are static, with no zero-point terms. This kind missed its only measured barrier: r²SCAN+rVV10 gives 4.2 eV for H through flat graphene, four times the 1.0 eV that one lab infers for it (Sun et al., arXiv:1912.09220), perhaps of another process. H's binding to graphene is within 3% of a value inferred from its lifetime on graphite, and Si's bond in graphene's vacancy within 4% of its imaged length. Six of seven observed sites or moments are right. The exception is H on h-BN, which is seen on B in a thin film, and here rests unbonded. Nothing is checked for the chalcogenides, or for a barrier at a defect. The search can miss a lower path or minimum. Two random cases that were searched again, harder and from another seed, gave the same within 1 meV, which is too few to say how often. The cell's size is still untested for atoms. The other functionals are at the main one's lattice constant, so part of their spread is strain. In graphene and h-BN, RPBE gains about 0.8 eV for each Å by which the sheet's bonds lengthen in all, which can be most of a low barrier, and rev-vdW-DF2 a third of that. "], "members": [{"member": "C", "note": "There is no barrier to give, as no path gave a reliable top. The roughly relaxed images of a path with no reliable top rise to about 1.7 eV over the upper landing, in r²SCAN+rVV10 on the quicker settings, though they may have skipped a higher point, or lie over a lower way. The guest is one of the sheet's own elements, so it can fill an empty site, or change places with one of the sheet's atoms. Only its own passage was searched, and such an exchange may be far easier, so no rate is given."}, {"member": "N", "note": "There is no barrier to give, as no path gave a reliable top. At the landing from above the final single point has a moment of 1.0 μB, and the search had 3.0, so the structure may not be that state's own."}, {"member": "O", "note": "A trap lies on the path, out of which the atom has to climb about 1.3 eV in r²SCAN+rVV10, more than the barrier from above. In r²SCAN+rVV10 the top lies 1.5 eV under the free atom, so the barrier and any rate are only those of moving between two bound sites, and not of getting free. At the top the sheet's bonds are 0.32 Å longer in all than at the landing. By a fit across our cases, that alone lowers RPBE+D3(0)'s value by about 0.3 eV, as the sheet isn't at its own lattice constant, so the spread here isn't that of the fully relaxed methods.", "r²SCAN+rVV10": 1.12, "HSE06+D3(BJ)": 1.4, "rev-vdW-DF2": 0.91, "RPBE+D3(0)": 0.85}, {"member": "F", "note": "The highest hop stays outside the sheet, on one face, so the crossing itself is easier than the barrier.", "r²SCAN+rVV10": 1.91, "HSE06+D3(BJ)": 2.19, "rev-vdW-DF2": 1.7, "RPBE+D3(0)": 1.67}, {"member": "S", "note": "A trap lies on the path, out of which the atom has to climb about 2.5 eV in r²SCAN+rVV10, more than the barrier from above. In r²SCAN+rVV10 the top lies 0.2 eV over the free atom, so a landed atom leaves the sheet more easily than it passes, unless leaving has as high a barrier, which wasn't calculated. In r²SCAN+rVV10 the cell's moment is 0 μB at the upper landing and 2 at the top, so the barrier assumes that the spin changes freely on the way.", "r²SCAN+rVV10": 1.94, "HSE06+D3(BJ)": 1.95, "rev-vdW-DF2": 1.98, "RPBE+D3(0)": 2.2}, {"member": "Cl", "note": "In r²SCAN+rVV10 the top lies 2.5 eV over the free atom, so a landed atom leaves the sheet more easily than it passes, unless leaving has as high a barrier, which wasn't calculated.", "r²SCAN+rVV10": 3.9, "HSE06+D3(BJ)": 3.97, "rev-vdW-DF2": 3.61, "RPBE+D3(0)": 3.74}, {"member": "Se", "note": "In r²SCAN+rVV10 the top lies 1.0 eV over the free atom, so a landed atom leaves the sheet more easily than it passes, unless leaving has as high a barrier, which wasn't calculated. At the top the sheet's bonds are 0.53 Å longer in all than at the landing. By a fit across our cases, that alone lowers RPBE+D3(0)'s value by about 0.4 eV, as the sheet isn't at its own lattice constant, so the spread here isn't that of the fully relaxed methods.", "r²SCAN+rVV10": 2.17, "HSE06+D3(BJ)": 2.2, "rev-vdW-DF2": 1.96, "RPBE+D3(0)": 2.16}, {"member": "Br", "note": "In r²SCAN+rVV10 the top lies 3.5 eV over the free atom, so a landed atom leaves the sheet more easily than it passes, unless leaving has as high a barrier, which wasn't calculated.", "r²SCAN+rVV10": 4.47, "HSE06+D3(BJ)": 4.63, "rev-vdW-DF2": 4.04, "RPBE+D3(0)": 4.28}], "agreement": {"margin": 0.1, "all methods": {"on_each_member's_sign": {"agree": 6, "disagree": 0}, "on_each_pair's_order": {"agree": 12, "disagree": 1, "too_close_to_tell": 2}}, "HSE06+D3(BJ) against r²SCAN+rVV10": {"on_each_member's_sign": {"agree": 6, "disagree": 0}, "on_each_pair's_order": {"agree": 13, "disagree": 0, "too_close_to_tell": 2}, "mean_difference": 0.138, "mean_absolute_difference_as_percent_of_the_mean_size": 5.4, "mean_absolute_difference_in_changes_between_members_as_percent_of_their_mean_size": 9.5}, "rev-vdW-DF2 against r²SCAN+rVV10": {"on_each_member's_sign": {"agree": 6, "disagree": 0}, "on_each_pair's_order": {"agree": 13, "disagree": 0, "too_close_to_tell": 2}, "mean_difference": -0.218, "mean_absolute_difference_as_percent_of_the_mean_size": 9.0, "mean_absolute_difference_in_changes_between_members_as_percent_of_their_mean_size": 11.3}, "RPBE+D3(0) against r²SCAN+rVV10": {"on_each_member's_sign": {"agree": 6, "disagree": 0}, "on_each_pair's_order": {"agree": 13, "disagree": 0, "too_close_to_tell": 2}, "mean_difference": -0.102, "mean_absolute_difference_as_percent_of_the_mean_size": 7.3, "mean_absolute_difference_in_changes_between_members_as_percent_of_their_mean_size": 14.7}}}, {"quantity": "the atom's binding energy in the deepest minimum that was found at the opening with the sheet's atoms in their places, from the free atom (positive where it binds), in eV", "methods_and_checks": ["Plane-wave PAW DFT in VASP 6.6.1, on a neutral, free-standing sheet. r²SCAN+rVV10 (in TaS₂ and NbS₂, rev-vdW-DF2) relaxed the minima and paths, which the learned potential PET-MAD-S 1.6 proposed, and the other functionals are single points at its structures. Energies are static, with no zero-point terms. This kind missed its only measured barrier: r²SCAN+rVV10 gives 4.2 eV for H through flat graphene, four times the 1.0 eV that one lab infers for it (Sun et al., arXiv:1912.09220), perhaps of another process. H's binding to graphene is within 3% of a value inferred from its lifetime on graphite, and Si's bond in graphene's vacancy within 4% of its imaged length. Six of seven observed sites or moments are right. The exception is H on h-BN, which is seen on B in a thin film, and here rests unbonded. Nothing is checked for the chalcogenides, or for a barrier at a defect. The search can miss a lower path or minimum. Two random cases that were searched again, harder and from another seed, gave the same within 1 meV, which is too few to say how often. The cell's size is still untested for atoms. The other functionals are at the main one's lattice constant, so part of their spread is strain. In graphene and h-BN, RPBE gains about 0.8 eV for each Å by which the sheet's bonds lengthen in all, which can be most of a low barrier, and rev-vdW-DF2 a third of that. "], "members": [{"member": "C", "note": "In r²SCAN+rVV10 a minimum with an atom of the sheet out of its place lies 4.19 eV deeper.", "r²SCAN+rVV10": 2.79, "HSE06+D3(BJ)": 2.77, "rev-vdW-DF2": 3.08, "RPBE+D3(0)": 2.91}, {"member": "N", "note": "In r²SCAN+rVV10 a minimum with an atom of the sheet out of its place lies 2.43 eV deeper. At the landing from above the final single point has a moment of 1.0 μB, and the search had 3.0, so the structure may not be that state's own.", "r²SCAN+rVV10": 1.66, "HSE06+D3(BJ)": 1.65, "rev-vdW-DF2": 1.91, "RPBE+D3(0)": 1.6}, {"member": "O", "note": "In r²SCAN+rVV10 a minimum with an atom of the sheet out of its place lies 1.47 eV deeper.", "r²SCAN+rVV10": 2.76, "HSE06+D3(BJ)": 2.6, "rev-vdW-DF2": 2.95, "RPBE+D3(0)": 2.47}, {"member": "F", "r²SCAN+rVV10": 2.54, "HSE06+D3(BJ)": 2.38, "rev-vdW-DF2": 2.79, "RPBE+D3(0)": 2.49}, {"member": "S", "note": "In r²SCAN+rVV10 a minimum with an atom of the sheet out of its place lies 0.54 eV deeper.", "r²SCAN+rVV10": 1.7, "HSE06+D3(BJ)": 1.74, "rev-vdW-DF2": 1.9, "RPBE+D3(0)": 1.71}, {"member": "Cl", "r²SCAN+rVV10": 1.35, "HSE06+D3(BJ)": 1.29, "rev-vdW-DF2": 1.45, "RPBE+D3(0)": 1.31}, {"member": "Se", "note": "In r²SCAN+rVV10 a minimum with an atom of the sheet out of its place lies 0.23 eV deeper.", "r²SCAN+rVV10": 1.15, "HSE06+D3(BJ)": 1.14, "rev-vdW-DF2": 1.35, "RPBE+D3(0)": 1.12}, {"member": "Br", "r²SCAN+rVV10": 1.01, "HSE06+D3(BJ)": 0.9, "rev-vdW-DF2": 1.08, "RPBE+D3(0)": 0.95}], "agreement": {"margin": 0.1, "all methods": {"on_each_member's_sign": {"agree": 8, "disagree": 0}, "on_each_pair's_order": {"agree": 24, "disagree": 0, "too_close_to_tell": 4}}, "HSE06+D3(BJ) against r²SCAN+rVV10": {"on_each_member's_sign": {"agree": 8, "disagree": 0}, "on_each_pair's_order": {"agree": 26, "disagree": 0, "too_close_to_tell": 2}, "mean_difference": -0.0612, "mean_absolute_difference_as_percent_of_the_mean_size": 3.8, "mean_absolute_difference_in_changes_between_members_as_percent_of_their_mean_size": 10.3}, "rev-vdW-DF2 against r²SCAN+rVV10": {"on_each_member's_sign": {"agree": 8, "disagree": 0}, "on_each_pair's_order": {"agree": 25, "disagree": 0, "too_close_to_tell": 3}, "mean_difference": 0.194, "mean_absolute_difference_as_percent_of_the_mean_size": 10.4, "mean_absolute_difference_in_changes_between_members_as_percent_of_their_mean_size": 10.2}, "RPBE+D3(0) against r²SCAN+rVV10": {"on_each_member's_sign": {"agree": 8, "disagree": 0}, "on_each_pair's_order": {"agree": 25, "disagree": 0, "too_close_to_tell": 3}, "mean_difference": -0.05, "mean_absolute_difference_as_percent_of_the_mean_size": 4.4, "mean_absolute_difference_in_changes_between_members_as_percent_of_their_mean_size": 13.8}}}]}